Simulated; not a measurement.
{"formula": "LiC4PN4F2", "space_group": "Pbcm", "property": "spin–orbit splittings at the band edges", "method": {"name": "r²SCAN with spin–orbit coupling", "program": "dft", "known_error": "In our tests on 11 semiconductors with no atom heavier than tellurium, r²SCAN's split-off energies were typically 5% under the measured ones (in Carrier and Wei, arXiv:cond-mat/0403409), while its gaps are usually too narrow, and its spin splittings have had only one test against measurement (Sakano et al., arXiv:1205.3005)."}, "notes": ["The bands, and so the gap, were made self-consistent with spin–orbit coupling, with no atom moved.", "The crystal has an inversion, which with time reversal keeps every level twofold, so no band's spins are split.", "The remaining notes are on the crystal's structure and ground state.", "The gap in r²SCAN is typically 20 to 30% too narrow, by our tests."], "values": {"r²SCAN_gap_without_the_coupling_eV": 6.29, "r²SCAN_gap_with_the_coupling_eV": 6.29, "valence_top_at": "Γ", "conduction_bottom_at": "Γ", "valence_spin_splitting_meV": 0, "valence_spin_splitting_coefficient_α_eV_Å": 0, "conduction_spin_splitting_meV": 0, "conduction_spin_splitting_coefficient_α_eV_Å": 0}, "structure": {"cell": {"a": 5.774, "b": 17.909, "c": 7.605}, "sites": [["Li", "4d", 0.1227, 0.1466, 0.25], ["C", "4d", 0.3059, 0.9791, 0.25], ["C", "4d", 0.449, 0.2883, 0.25], ["C", "8e", 0.2163, 0.6427, 0.579], ["P", "4d", 0.4288, 0.8839, 0.25], ["N", "4d", 0.2315, 0.0387, 0.25], ["N", "4d", 0.3614, 0.2305, 0.25], ["N", "8e", 0.0893, 0.6549, 0.0341], ["F", "8e", 0.3923, 0.0928, 0.5988]], "relaxed_in": "r²SCAN", "starting_structure": "a calculated one from the Materials Cloud three-dimensional crystals database, as copied in the data set Massive Atomic Diversity"}, "ground_state": {"method": "r²SCAN", "program": "dft", "energy_above_hull_meV_per_atom": 553, "magnetic_order": "none"}, "notes_on_the_results": {"notes": ["Without the coupling, neither edge is a threefold level that lies clear of the other bands, so no split-off energy is given."]}, "run_times": {"this_property": ["r²SCAN+SOC single point with band energies (48 atoms, 12 k-points, with a search for the band edges over many further k-points): 28 s on 16 vCPUs (Intel Xeon)."]}}